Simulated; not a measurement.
{"formula": "Bi2Se3", "space_group": "R-3m", "property": "a dopant's or impurity's charge states, levels and formation energy", "of": {"defect": "interstitial As"}, "series": ["Guests between the atoms in Bi2Se3 (R-3m)", "As between the atoms in different crystals"], "results": {"r²SCAN+rVV10": {"method": {"name": "r²SCAN+rVV10 supercell at one k-point, searched from several starting structures in PBEsol, corrected for its size, and set against HSE06's band edges, with the energies of the states that are stable or nearly so from a larger supercell of 95 atoms at four k-points", "program": "VASP 6.6.1 for the supercells and the alignment of the band edges, and our DFT code for the host's permittivities, gap in HSE06 and competing phases, with our own scripts for the search, the relaxations and the size correction", "known_error": "As it's run here, against 10 measured levels of interstitials (all in Si or Ge), this method was 0.08 eV off on average, or 7% of the gap (18% at worst), where guessing mid-gap is 27% off. Any that it didn't find in the gap (2) count as at its edge. That passed our mark. For impurities of all sorts it missed our pass mark in Ge, since it lacked over a fifth of the levels and it often mistook the change from one guest to another: 29 levels were 24% of the gap off on average, and mostly too high. The tests of the method as it's run here weren't blind: the calculation, and our rules for which values count, were refined after results on those cases had been seen, though nothing was fitted to them. Formation energies were checked only for 8 interstitial 3d metals in Si, and were 0.43 eV (16%) from measured ones on average, and mostly too low.", "formation_energies": "They are VASP's, all lowered by 0.02 eV, which is our DFT code's difference from it on single points at a charge of +3, each with its own elements. That is because VASP's PAW files here are lighter."}, "values": {"host_band_gap_in_HSE06_eV": 0.81, "stable_charges": [3, -1], "further_charges_may_be_stable": true, "transition_levels": [{"charges": "+3/-1", "above_valence_band_eV": 0.72, "below_conduction_band_eV": 0.09}], "formation_energy_with_fermi_level_at_valence_band_top_eV": {"+3": 0.07, "+1": 1.5, "-1": 2.94}, "formation_energy_with_fermi_level_in_mid_gap_eV": 1.28, "growth_for_these_energies": {"favours_the_defect": "most", "chemical_potentials_from_elements_at_0_K_eV": {"As": 0.0}, "in_equilibrium_with": ["elemental As"]}}, "bader_charges": {"method": "Bader's partition of r²SCAN+rVV10's density in our DFT code, on VASP's structures and spins, in units of e. They are usually much smaller than formal charges.", "by_the_cell's_charge": {"+3": {"guest": 0.68, "nearest_neighbours": [{"element": "Se", "count": 6, "mean_charge": -0.62, "in_the_perfect_crystal": -0.66}]}, "−1": {"guest": -0.13, "nearest_neighbours": [{"element": "Bi", "count": 2, "mean_charge": 0.92, "in_the_perfect_crystal": 1.11}, {"element": "Se", "count": 1, "mean_charge": -0.5, "in_the_perfect_crystal": -0.66}]}}}, "second_code": {"method": "Our DFT code repeated the stable states in r²SCAN+rVV10 as single points on VASP's structures and spins, with its own PAW files and its own energies of the elements. It then searched each for a lower electronic state, with the spin free and the atoms held. The structures, the band edges, any change in a larger supercell and any hydrogen-like estimate are taken from the first calculation, so those aren't checked.", "levels_above_valence_band": {"(+3/−1)": {"VASP_eV": 0.72, "dft_eV": 0.72, "difference_as_percent_of_the_gap": -0.2}}, "formation_energy_from_the_elements_in_mid_gap": {"VASP_eV": 1.3, "dft_eV": 1.28, "difference_as_percent": -1.5}, "search_by_charge": {"+3": "It found no state more than 0.05 eV lower.", "−1": "It found no state more than 0.05 eV lower."}}}, "HSE06": {"method": {"name": "HSE06 supercell at one k-point, with the atoms relaxed from where r²SCAN+rVV10 left them after a search in PBEsol, and corrected for its size, with r²SCAN+rVV10's changes of energy in a larger supercell of 95 atoms at four k-points", "program": "Our DFT code, after the semilocal runs in VASP 6.6.1, with our own scripts for the search, the relaxations and the size correction", "known_error": "As it's run here, against 9 measured levels of interstitials (all in Si or Ge), this method was 0.13 eV off on average, or 12% of the gap (28% at worst), where guessing mid-gap is 26% off. Any that it didn't find in the gap (2) count as at its edge. That missed our pass mark, since it lacked over a fifth of the levels. It gave no value for 1 more. For impurities of all sorts it missed our pass mark in Ge, since it lacked over a fifth of the levels and it often mistook the change from one guest to another: 30 levels were 24% of the gap off on average, and mostly too high. The tests of the method as it's run here weren't blind: the calculation, and our rules for which values count, were refined after results on those cases had been seen, though nothing was fitted to them."}, "values": {"host_band_gap_eV": 0.84, "stable_charges": [3, 1, -1], "further_charges_may_be_stable": true, "transition_levels": [{"charges": "+3/+1", "above_valence_band_eV": 0.77, "below_conduction_band_eV": 0.07}, {"charges": "+1/-1", "above_valence_band_eV": 0.79, "below_conduction_band_eV": 0.05}]}}, "DD-RSH-CAM": {"method": {"name": "DD-RSH-CAM supercell at one k-point, with the atoms relaxed from where r²SCAN+rVV10 left them after a search in PBEsol, and corrected for its size, with r²SCAN+rVV10's changes of energy in a larger supercell of 95 atoms at four k-points", "program": "Our DFT code, after the semilocal runs in VASP 6.6.1, with our own scripts for the search, the relaxations and the size correction", "known_error": "As it's run here, against 9 measured levels of interstitials (all in Si or Ge), this method was 0.23 eV off on average, or 20% of the gap (54% at worst), and mostly too high, where guessing mid-gap is 26% off. Any that it didn't find in the gap (2) count as at its edge. That missed our pass mark, since it lacked over a fifth of the levels. It gave no value for 1 more. For impurities of all sorts it missed our pass mark in Ge, since it lacked over a fifth of the levels and it often mistook the change from one guest to another: 30 levels were 23% of the gap off on average, and mostly too high. The tests of the method as it's run here weren't blind: the calculation, and our rules for which values count, were refined after results on those cases had been seen, though nothing was fitted to them."}, "values": {"host_band_gap_eV": 0.75, "stable_charges": [3, -1], "further_charges_may_be_stable": true, "transition_levels": [{"charges": "+3/-1", "above_valence_band_eV": 0.71, "below_conduction_band_eV": 0.04}]}}}, "formation_energy_from_the_elements_in_mid_gap": {"about": "The guest comes from its element at 0 K, and any atom that it replaces returns to its own, so no compound limits their chemical potentials. The Fermi level is in the middle of HSE06's gap, and each method has its own lowest charge there. The elements have r²SCAN's structures and magnetic orders in each method, but for weak moments and moves worth under 0.05 eV, and any change that r²SCAN found in a larger supercell is added in each. Unless it's noted otherwise, the r²SCAN and rev-vdW-DF2 values are VASP's, shifted by our DFT code's difference from it on single points in r²SCAN. The HSE06 value comes from the same code and supercells as its levels, with no dispersion forces. The rev-vdW-DF2 value comes from single points in VASP on r²SCAN's structures and spins, at each charge within 0.5 eV of the lowest in r²SCAN. HSE06's and rev-vdW-DF2's formation energies haven't been checked against measurements.", "r²SCAN+rVV10": {"program": "VASP, shifted towards our DFT code", "charge": 3, "energy_eV": 1.28}, "HSE06": {"program": "our DFT code", "charge": 3, "energy_eV": 1.14, "by_charge_with_fermi_level_at_valence_band_top_eV": {"+3": -0.12, "+1": 1.42, "−1": 3.0}}, "rev-vdW-DF2": {"program": "VASP, shifted towards our DFT code", "charge": 3, "energy_eV": 0.93}, "agreement": {"on_the_sign": "they agree", "spread_eV": 0.35, "spread_as_percent_of_the_mean_size": 31}}, "explaining_quantities": {"about": "These are for the first supercell, and the charges that came out stable, except those whose energy is only an estimate. Each functional relaxes from the last one's structure, and stops once it's predicted to gain under 8 meV more (16 in r²SCAN, after its first step), so distances may be a few hundredths of an Å off its own minimum, or still the last one's. One k-point can split bonds that should be equal, by as much as 6% for a soft centre in a narrow gap, and so a splitting of that size doesn't show a real distortion. A guest's move off its site may be false too. Orbitals are Kohn–Sham ones at the supercell's one k-point, which misses the band edges, and count from that functional's own valence-band top with no correction for the cell's charge, so they aren't transition levels. The nearest atoms needn't all be bonded.", "host_band_edges_on_r²SCAN+rVV10's_structure_with_the_mean_potentials_aligned": {"r²SCAN+rVV10": {"valence_band_top_eV": 0.0, "conduction_band_bottom_eV": 0.59}, "HSE06": {"valence_band_top_eV": -0.17, "conduction_band_bottom_eV": 0.64}}, "host_static_permittivity_in_r²SCAN_principal_values": [14.5, 81.7, 81.7], "r²SCAN+rVV10": {"moments_and_shares": "within VASP's atomic spheres", "by_charge": {"+3": {"nearest_atoms_Å": {"Se": [2.69, 2.69, 2.69, 2.69, 2.71, 2.72]}, "largest_move_of_a_host_atom_Å": 0.41, "the_cell's_moment_μB": 0, "highest_filled_orbital": {"eV": -0.34, "percent_on_the_guest": 0}, "lowest_empty_orbital": {"eV": 1.0, "percent_on_the_guest": 9}}, "-1": {"nearest_atoms_Å": {"Se": [2.34, 3.02], "Bi": [2.76, 2.78]}, "largest_move_of_a_host_atom_Å": 1.53, "the_cell's_moment_μB": 0, "highest_filled_orbital": {"eV": 0.24, "percent_on_the_guest": 14}, "lowest_empty_orbital": {"eV": 1.1, "percent_on_the_guest": 1}}}}, "HSE06": {"moments_and_shares": "Hirshfeld's and Voronoi's, in our DFT code", "by_charge": {"+3": {"nearest_atoms_Å": {"Se": [2.68, 2.68, 2.68, 2.68, 2.7, 2.7]}, "largest_move_of_a_host_atom_Å": 0.41, "the_cell's_moment_μB": 0, "highest_filled_orbital": {"eV": -0.32, "percent_on_the_guest": 1}, "lowest_empty_orbital": {"eV": 1.32, "percent_on_the_guest": 5}}, "+1": {"nearest_atoms_Å": {"Se": [2.43, 2.43, 2.95], "Bi": [2.81]}, "largest_move_of_a_host_atom_Å": 2.0, "the_cell's_moment_μB": 0, "highest_filled_orbital": {"eV": 0.22, "percent_on_the_guest": 17}, "lowest_empty_orbital": {"eV": 1.46, "percent_on_the_guest": 3}}, "-1": {"nearest_atoms_Å": {"Se": [2.34, 3.06], "Bi": [2.73, 2.75]}, "largest_move_of_a_host_atom_Å": 1.54, "the_cell's_moment_μB": 0, "highest_filled_orbital": {"eV": 0.25, "percent_on_the_guest": 18}, "lowest_empty_orbital": {"eV": 1.37, "percent_on_the_guest": 1}}}}, "DD-RSH-CAM": {"moments_and_shares": "Hirshfeld's and Voronoi's, in our DFT code", "by_charge": {"+3": {"nearest_atoms_Å": {"Se": [2.68, 2.68, 2.68, 2.68, 2.7, 2.7]}, "largest_move_of_a_host_atom_Å": 0.42, "the_cell's_moment_μB": 0, "highest_filled_orbital": {"eV": -0.35, "percent_on_the_guest": 1}, "lowest_empty_orbital": {"eV": 1.21, "percent_on_the_guest": 6}}, "-1": {"nearest_atoms_Å": {"Se": [2.34, 3.04], "Bi": [2.75, 2.77]}, "largest_move_of_a_host_atom_Å": 1.54, "the_cell's_moment_μB": 0, "highest_filled_orbital": {"eV": 0.21, "percent_on_the_guest": 18}, "lowest_empty_orbital": {"eV": 1.27, "percent_on_the_guest": 1}}}}}, "structure": {"host": {"relaxed_in": "r²SCAN+rVV10", "relaxed_by": "our DFT code", "cell": {"a": 4.145, "c": 29.28}, "sites": [["Bi", "6c", 0, 0, 0.3994], ["Se", "3a", 0, 0, 0], ["Se", "6c", 0, 0, 0.2143]], "starting_structure": "a measured one from the Crystallography Open Database"}, "defect_in_r²SCAN+rVV10": {"supercell_vectors_Å": [[-10.362, 3.589, 0.0], [-4.145, -4.786, -9.76], [-6.217, -5.982, 9.76]], "the_16_nearest_atoms_from_the_guest_by_charge_Å": {"+3": [["Se", 0.02, -2.24, 1.48], ["Se", -1.93, -1.1, -1.51], ["Se", 0.01, 2.24, -1.48], ["Se", -1.89, 1.16, 1.53], ["Se", 1.92, -1.16, -1.53], ["Se", 1.96, 1.11, 1.52], ["Bi", -0.01, -0.02, -3.36], ["Bi", 0.04, 0.02, 3.37], ["Se", -4.11, -2.43, 1.35], ["Se", 4.14, 2.44, -1.35], ["Se", 0.03, -4.83, -1.37], ["Se", -4.16, 2.47, -1.35], ["Se", 0.0, 4.83, 1.38], ["Se", 4.19, -2.47, 1.35], ["Bi", -4.14, -0.12, 2.96], ["Bi", -2.1, -3.6, 2.93]], "-1": [["Se", 2.15, -0.87, -0.32], ["Bi", -1.26, -1.65, 1.81], ["Bi", 0.78, 1.94, 1.83], ["Se", -1.32, 0.76, -2.61], ["Se", -3.39, -0.46, 0.37], ["Se", -1.27, 3.22, 0.36], ["Se", 0.78, -2.85, -2.57], ["Se", 2.95, 0.89, -2.63], ["Bi", 3.09, -1.77, 2.01], ["Se", -1.17, 0.73, 3.93], ["Se", -1.23, -4.03, 0.26], ["Bi", -3.22, 1.91, 1.97], ["Se", 2.9, 3.09, 0.3], ["Bi", -1.27, -1.66, -4.12], ["Bi", 0.85, 2.0, -4.14], ["Se", 0.9, -2.81, 3.76]]}}}, "notes": {"on all the methods": ["Charges from +3 to −3 were calculated, in a supercell of 50 atoms whose images lie 11.0 Å apart. There, at one mean-value k-point, away from Γ, VASP relaxed 180 defect structures with PBEsol, and then, with r²SCAN+rVV10, the best at each charge that the defect held. A relaxation stops, often at its first step in the second functional, once it is predicted to gain under 4 meV more in the first or 8 meV in the second (16 after its first step), and that gain is counted. One that runs out of steps may have up to 50 meV left. The size correction (after Kumagai and Oba) uses a static permittivity of 15 to 82 by axis. Of the structures in PBEsol, 120 began from random places, at charges of +3, +2, +1, 0 and −1, and four of these came to no usable end. An earlier best structure at each such charge was also relaxed further in PBEsol, towards a tolerance of 0.2 meV. Where PBEsol left other forms near the best there, the lowest few were relaxed in r²SCAN+rVV10 too. Last, eight in PBEsol began from the best structure of a nearby charge. That stage, with its finds carried to nearby charges, lowered the first supercell's own state by 0.09 eV at 0 and 0.06 eV at −1. Since the first supercell's size can decide between close structures, four more of them, at charges of +3 and +1, were relaxed in r²SCAN+rVV10 in a larger one too. No clearly lower state came of that.", "Only its likeliest places and some random ones were calculated, so a lower one may have been missed.", "A guest that takes a host atom's site, and leaves that atom between the others, can count as this defect too, but the search often misses such forms. The values aren't compared with those of the two as separate defects, which may cost less.", "Only the nearest neighbours are listed, so longer bonds may be left out.", "Every value leaves out spin–orbit coupling, which in r²SCAN+rVV10 narrows the host's gap by 0.55 eV (91%).", "The host was relaxed with its symmetry kept. On a coarser k-mesh that both codes took, VASP's gap with the supercell's PAW files differs from our DFT code's in HSE06 by +0.001 eV (+0.1%), and in DD-RSH-CAM by +0.022 eV (+3.0%).", "DD-RSH-CAM's share of exact exchange comes from the electronic permittivity in r²SCAN, and wasn't made self-consistent. Fitted to the screening in the random-phase approximation on r²SCAN's bands, its inverse range is 1.19 Å⁻¹.", "Spin–orbit coupling closes the host's gap in r²SCAN, or nearly does, and may invert its bands, so that gap's change may understate how far the edges move.", "The search can still miss a lower structure. In 91 settled defects of a random sample, twelve further random starting structures at each charge that they held lowered the least energy at some Fermi level by over 0.1 eV in 11, in r²SCAN's first supercell. The median of those falls was 0.4 eV (17% of the gap), and the largest 1.9 eV. Counting unstable charges too, 27 of 424 states fell by over 0.1 eV. This record's search had one more round than was tested there, and how often that still misses a structure wasn't measured.", "At a charge of 0 and −1, the search's last stage replaced its earlier state, for a gain of under 0.5 eV. That earlier state could still be the lower in a larger supercell or a hybrid.", "To scale any error here, 0.1 eV is 12% of this crystal's gap in HSE06. The tests and other runs of ours that the methods' notes cite mostly used earlier builds of the programs."], "on r²SCAN+rVV10": ["Aligned by the mean electrostatic potential, HSE06's valence-band top lies 0.17 eV below r²SCAN+rVV10's, and its conduction-band bottom 0.05 eV above r²SCAN+rVV10's, whose gap is 0.59 eV with the supercell's settings. Unless it is said below, a deep level stays put while those edges move, so its depth changes by that edge's shift.", "With r²SCAN+rVV10, VASP also relaxed the states that are stable or nearly so in a larger supercell, of 95 atoms whose images lie 14.3 Å apart, and corrected them likewise. That changed their energies by +0.27 eV at +3, +0.09 eV at +2, +0.16 eV at +1, +0.13 eV at 0 and +0.17 eV at −1. In that cell they and the perfect crystal were last relaxed with four k-points in place of one, which by itself changed their energies by up to 0.12 eV, except that a state with a trapped or a widely spread carrier kept one, and takes that change from a state without it. The results include those changes, while the structures are the first cell's. Any other charge takes the change of the nearest one that was repeated. Counting from the valence-band top, the first cell alone gave (+3/−1) at 0.74 eV. A still larger cell might move the formation energy by up to as much again, either way.", "The level (+3/−1) takes more than one electron at once, but there the charge +2 lies 0.08 eV higher by a hydrogen-like estimate, +1 lies 0.00 eV higher and 0 lies 0.09 eV higher by a hydrogen-like estimate, so near that a negative U isn't shown.", "At a charge of −1, it has 1 Se at 2.34 Å and 2 Bi at 2.77 Å, and one Se atom has moved 1.5 Å away from it. At a charge of +3, it has 6 Se at 2.69 to 2.72 Å.", "At a charge of +1 it or the atoms near it can rearrange, but the best such structure that was found misses being stable by 0.00 eV where it comes nearest: it has 3 Se at 2.47 to 2.88 Å and 1 Bi at 2.83 Å, and one Bi atom has moved 2.0 Å away from it.", "The search stops at a charge of +3, though the defect may have more electrons to lose. So a level may be missing, and the formation energy too high where the Fermi level is low.", "The level (+3/−1) lies so near the conduction-band bottom that the charge −1 may not be stable.", "The chemical potentials rest on energies at 0 K in r²SCAN+rVV10, by our DFT code, of the elements, the host and any competing phases, each relaxed within its symmetry and searched for lower magnetic states in small cells. Those phases were picked from lists of known and predicted crystals by earlier calculations and learned potentials' estimates, so one may have been missed. Unmeasured cells that seem to be only the host with a little of the guest weren't counted."], "on HSE06": ["Our DFT code then relaxed the perfect cell and six of the defect's structures in HSE06, on the same lattice but without dispersion forces. The perfect cell's atoms moved by up to 0.03 Å, which gained 0.04 eV, and the defect's structures were given the same moves beforehand. The valence-band top and the gap of 0.84 eV are HSE06's by our DFT code for the crystal's own cell, whose atoms were relaxed likewise, but on a k-mesh and with its symmetry kept. That widened the gap by 0.03 eV.", "At each structure's end our DFT code searched for a lower electronic state, with the net spin free. The atoms were held in that search, so it can miss a state that is lower only once they have moved. For the states that count it found none more than 0.03 eV lower.", "With r²SCAN+rVV10, VASP also relaxed the states that are stable or nearly so in a larger supercell, of 95 atoms whose images lie 14.3 Å apart, and corrected them likewise. That changed their energies by +0.27 eV at +3, +0.09 eV at +2, +0.16 eV at +1, +0.13 eV at 0 and +0.17 eV at −1. In that cell they and the perfect crystal were last relaxed with four k-points in place of one, which by itself changed their energies by up to 0.12 eV, except that a state with a trapped or a widely spread carrier kept one, and takes that change from a state without it. HSE06 wasn't run in that cell, and its energies at those charges are given the same changes. Any other charge takes the change of the nearest one that was repeated.", "As the Fermi level rises through the gap, the defect's charge goes from +3 to +1, then −1. (+3/+1) lies 0.77 eV above the valence-band top and 0.07 eV below the conduction-band bottom. It takes more than one electron at once, but there the charge +2 lies 0.06 eV higher by a hydrogen-like estimate, so near that a negative U isn't shown. (+1/−1) lies 0.79 eV above the valence-band top and 0.05 eV below the conduction-band bottom. It takes more than one electron at once, but there the charge 0 lies 0.05 eV higher by a hydrogen-like estimate, so near that a negative U isn't shown.", "Counting from the valence-band top, the study from r²SCAN+rVV10's energies, in HSE06's gap of 0.81 eV on r²SCAN's structure, has (+3/−1) at 0.72 eV.", "At a charge of −1, it has 1 Se at 2.34 Å and 2 Bi at 2.74 Å, and one Se atom has moved 1.5 Å away from it. At a charge of +1, it has 3 Se at 2.43 to 2.95 Å and 1 Bi at 2.81 Å, and one Bi atom has moved 2.0 Å away from it. At a charge of +3, it has 6 Se at 2.68 to 2.70 Å.", "The defect's own relaxation in HSE06 gained 0.02 eV at +3, 0.02 eV at +2, 0.05 eV at +1, 0.01 eV at 0, 0.02 eV at −1 and 0.03 eV at −3.", "The search stops at a charge of +3, though the defect may have more electrons to lose. So a level may be missing where the Fermi level is low.", "The level (+1/−1) lies so near the conduction-band bottom that the charge −1 may not be stable.", "At a charge of +1 it has pushed one Bi so far that it may have taken that atom's site, and left that atom as the interstitial. The two may then cost less apart."], "on DD-RSH-CAM": ["Our DFT code then relaxed the perfect cell and six of the defect's structures in DD-RSH-CAM, on the same lattice but without dispersion forces. The perfect cell's atoms moved by up to 0.01 Å, which gained 0.01 eV, and the defect's structures were given the same moves beforehand. The valence-band top and the gap of 0.75 eV are DD-RSH-CAM's by our DFT code for the crystal's own cell, whose atoms were relaxed likewise, but on a k-mesh and with its symmetry kept. That widened the gap by 0.02 eV. DD-RSH-CAM's share of exact exchange falls from 100% at short range to 6% at long range, which is the inverse of the crystal's electronic permittivity, and is half way between at 0.4 Å.", "At each structure's end our DFT code searched for a lower electronic state, with the net spin free. The atoms were held in that search, so it can miss a state that is lower only once they have moved. For the states that count it found none more than 0.03 eV lower.", "With r²SCAN+rVV10, VASP also relaxed the states that are stable or nearly so in a larger supercell, of 95 atoms whose images lie 14.3 Å apart, and corrected them likewise. That changed their energies by +0.27 eV at +3, +0.09 eV at +2, +0.16 eV at +1, +0.13 eV at 0 and +0.17 eV at −1. In that cell they and the perfect crystal were last relaxed with four k-points in place of one, which by itself changed their energies by up to 0.12 eV, except that a state with a trapped or a widely spread carrier kept one, and takes that change from a state without it. DD-RSH-CAM wasn't run in that cell, and its energies at those charges are given the same changes. Any other charge takes the change of the nearest one that was repeated.", "As the Fermi level rises through the gap, the defect's charge goes from +3 to −1. (+3/−1) lies 0.71 eV above the valence-band top and 0.04 eV below the conduction-band bottom. It takes more than one electron at once, but there the charge +2 lies 0.03 eV higher by a hydrogen-like estimate, +1 lies 0.01 eV higher and 0 lies 0.05 eV higher by a hydrogen-like estimate, so near that a negative U isn't shown.", "Counting from the valence-band top, the study from r²SCAN+rVV10's energies, in HSE06's gap of 0.8 eV, has (+3/−1) at 0.72 eV. That puts (+3/−1) 0.09 eV below HSE06's conduction-band bottom.", "At a charge of −1, it has 1 Se at 2.34 Å and 2 Bi at 2.76 Å, and one Se atom has moved 1.5 Å away from it. At a charge of +3, it has 6 Se at 2.68 to 2.70 Å.", "At a charge of +1 it can rearrange, but the best such structure that was found misses being stable by 0.01 eV where it comes nearest: it has 3 Se at 2.43 to 2.93 Å and 1 Bi at 2.83 Å, and one Bi atom has moved 2.0 Å away from it.", "The defect's own relaxation in DD-RSH-CAM gained 0.02 eV at +3, 0.02 eV at +2, 0.03 eV at +1, 0.01 eV at 0, 0.01 eV at −1 and 0.02 eV at −3.", "The search stops at a charge of +3, though the defect may have more electrons to lose. So a level may be missing where the Fermi level is low.", "The level (+3/−1) lies so near the conduction-band bottom that the charge −1 may not be stable."]}, "run_times": ["HSE06 single point, with a search for lower states, in our DFT code (50 atoms): 181 s on 8 vCPUs (AMD EPYC).", "HSE06 relaxation, with a search for lower states, in our DFT code, 7 runs (50 to 51 atoms): 203 to 1,050 s each on 8 vCPUs (AMD EPYC, Intel Xeon).", "HSE06 band edges of the host in our DFT code (5 atoms): 5 s on 16 vCPUs (AMD EPYC).", "HSE06 relaxation of the host's own cell in our DFT code (5 atoms): 45 s on 8 vCPUs (Intel Xeon).", "HSE06 band edges of the host in our DFT code (5 atoms): 14 s on 8 vCPUs (AMD EPYC).", "DD-RSH-CAM single point, with a search for lower states, in our DFT code (50 atoms): 342 s on 8 vCPUs (AMD EPYC).", "DD-RSH-CAM relaxation, with a search for lower states, in our DFT code, 7 runs (50 to 51 atoms): 187 to 1,144 s each on 8 vCPUs (AMD EPYC, Intel Xeon).", "DD-RSH-CAM band edges of the host in our DFT code, 2 runs (5 atoms): 8 to 17 s each on 16 vCPUs (AMD EPYC, Intel Xeon).", "DD-RSH-CAM relaxation of the host's own cell in our DFT code (5 atoms): 32 s on 8 vCPUs (AMD EPYC).", "HSE06 single point of a reference in our DFT code (2 atoms): 28 s on 8 vCPUs (AMD EPYC).", "r²SCAN+rVV10 single point, with a search for lower states, in our DFT code, 3 runs (50 to 51 atoms): 56 to 154 s each on 8 vCPUs (AMD EPYC, Intel Xeon).", "r²SCAN+rVV10 single point of a reference in our DFT code (2 atoms): 7 s on 8 vCPUs (Intel Xeon)."]}